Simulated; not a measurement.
{"formula": "GdPtF7", "space_group": "P2_1/c", "property": "Mössbauer parameters", "of": {"nucleus": "155Gd"}, "method": {"name": "r²SCAN", "program": "dft", "known_error": "In our tests its isomer shifts missed 17 measured ones by 0.02 mm/s on average, of a range of 0.7."}, "notes": ["The parameters are for atoms at rest. Velocities are for the γ ray of 86.5 keV. The coupling is eQVzz, for the ground level's tabulated quadrupole moment Q of +1270 mb (Stone, IAEA, INDC(NDS)-0833, 2021).", "The isomer shift is against a source in SmPd₃, from the density at the nucleus by a straight line that is fitted to the measured shifts of 17 sites. Thirteen of those sites are in closely related silicides, and none is in an oxide. In our tests on three metals, Vzz was 0.4 to 1.6 times the measured one.", "Spin–orbit coupling is left out, which can move the gradients at and beside Gd and Pt. In our tests it moved some heavy elements' by next to nothing, and Bi's in Bi₂Se₃ by over half.", "The gradients are those of the magnetic state, whose order, uneven filling of the orbitals or slight distortion can give a site a gradient or an asymmetry that the structure's symmetry forbids.", "The remaining notes are on the crystal's structure and ground state.", "The gap of a halide in r²SCAN is typically 25 to 35% too narrow, by our tests.", "With spin–orbit coupling a gap in r²SCAN is usually too narrow, so it needn't be nearer the real one than the gap without.", "r²SCAN can choose the wrong magnetic order, or give one to a crystal that really has none."], "caution": "The crystal's structure or ground state is in some doubt; see the notes after the results.", "structure": {"cell": {"a": 8.916, "b": 5.493, "c": 12.008, "beta": 117.96}, "sites": [["Gd", "4e", 0.1874, 0.2386, 0.264], ["Pt", "4e", 0.2721, 0.7426, 0.0424], ["F", "4e", 0.0264, 0.7452, 0.9504], ["F", "4e", 0.0355, 0.5995, 0.7312], ["F", "4e", 0.2572, 0.5581, 0.1744], ["F", "4e", 0.275, 0.0374, 0.1318], ["F", "4e", 0.2766, 0.0588, 0.4594], ["F", "4e", 0.2924, 0.5675, 0.414], ["F", "4e", 0.4824, 0.2288, 0.3617]], "relaxed_in": "r²SCAN", "starting_structure": "a calculated one from the Materials Project"}, "values": {"sites": {"Gd": {"isomer_shift_mm_per_s": 0.63, "quadrupole_coupling_mm_per_s": -4.64, "Vzz_1e21_V_per_m2": -10.5, "asymmetry": 0.23, "Vzz_axis": "at 47° to its shortest bond (to F)"}}}, "ground_state": {"method": "r²SCAN", "program": "dft", "energy_above_hull_meV_per_atom": 0, "magnetic_order": "antiferromagnetic", "kind_of_order_is_decided_in_this_method": false}, "notes_on_the_results": {"notes": ["No hyperfine field is given, since in our tests at Eu and Gd its contact part was 3 to 8 times the whole measured field.", "The remaining notes are on the crystal's structure and ground state.", "The magnetic order is undecided, since the lowest states are too close to rank with confidence.", "The ground state's band edges weren't searched for again with spin–orbit coupling, so its gap with that may be too wide."]}, "run_times": {"this_property": ["r²SCAN single point with electric field gradients (36 atoms, 80 k-points, spin-polarised): 1.7 min on 16 vCPUs (AMD EPYC)."]}}